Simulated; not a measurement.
{"formula": "Sr2BiGaO6", "space_group": "I4/m", "property": "electronic permittivity and Born charges", "method": {"name": "HSE06 perturbation theory, with the ions held, on the structure from r²SCAN", "program": "dft", "known_error": "In our tests of HSE06 on 19 crystals without moments, the electronic permittivity was typically 2% from the measured one, and at worst 35% too low."}, "notes": ["The indices and the reflectance, at normal incidence, hold well below the gap and above the vibrations, and the polarisability is by Clausius and Mossotti's relation. A single permittivity is a mean over directions, and the single index and the reflectance follow from the mean electronic permittivity. The principal indices are listed lowest first, and the birefringence is their spread.", "Tensors have x along a and y in the plane of a and b, and a Born tensor is that of the atom at its site's listed position, with a row for each direction of the field. An element's sites are numbered in the structure's order.", "The values leave out spin–orbit coupling."], "caution": "Some of these results are doubtful; see the notes after them.", "structure": {"cell": {"a": 5.623, "c": 8.225}, "sites": [["Sr", "4d", 0, 0.5, 0.25], ["Bi", "2a", 0, 0, 0], ["Ga", "2b", 0, 0, 0.5], ["O", "4e", 0, 0, 0.2544], ["O", "8h", 0.2058, 0.3096, 0]], "relaxed_in": "r²SCAN", "starting_structure": "a calculated one from the Alexandria database"}, "values": {"electronic_permittivity": 4.56, "refractive_index": 2.13, "principal_refractive_indices": [2.133, 2.133, 2.137], "birefringence": 0.003, "reflectance_below_the_gap": 0.131, "electronic_polarisability_Å3_per_formula_unit": 16.8, "electronic_permittivity_tensor": [[4.55, 0, 0], [0, 4.55, 0], [0, 0, 4.56]], "born_charges_e": [{"site": "Sr", "mean": 2.53, "tensor": [[2.45, 0.06, 0], [-0.06, 2.45, 0], [0, 0, 2.68]]}, {"site": "Bi", "mean": 4.62, "tensor": [[4.61, 0.49, 0], [-0.49, 4.61, 0], [0, 0, 4.66]]}, {"site": "Ga", "mean": 4.18, "tensor": [[4.1, -0.63, 0], [0.63, 4.1, 0], [0, 0, 4.35]]}, {"site": "O1", "mean": -2.32, "tensor": [[-1.73, 0.02, 0], [-0.02, -1.73, 0], [0, 0, -3.49]]}, {"site": "O2", "mean": -2.31, "tensor": [[-2.6, -0.73, 0], [-0.72, -2.47, 0], [0, 0, -1.85]]}]}, "ground_state": {"method": "r²SCAN", "program": "dft", "energy_above_hull_meV_per_atom": 22, "magnetic_order": "none"}, "notes_on_the_results": {"notes": ["Where the gap without exact exchange is narrow or closed, as it is here, HSE06's electronic permittivity can be far off. In our test on PbS, as HSE06 relaxed it, it was 24% too low.", "The structure's stability wasn't tested in HSE06. In r²SCAN a vibration at Γ is imaginary, at 56i cm⁻¹.", "The remaining notes are on the crystal's structure and ground state.", "At its size, the gap in r²SCAN is typically 20 to 40% too narrow, by our tests, and can be under half the real one."]}, "run_times": {"this_property": ["HSE06 single point (10 atoms, 4×4×4 k-mesh): 10 s on 16 vCPUs (AMD EPYC).", "HSE06 DFPT permittivity and Born charges with their ground state (10 atoms, 4×4×4 k-mesh, further k-points of its own for the field's response): 92 s on 16 vCPUs (AMD EPYC).", "Together these used 27 vCPU-minutes."]}}